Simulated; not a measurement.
{"material": "Pt₃Sn(111) on WO₃(010) (monoclinic tungsten trioxide structure)", "family": "metal films on oxides and halides", "design": {"metal": "Pt3Sn(111)", "substrate": "WO3(010)"}, "interface": "Pt₃Sn(111) on WO₃(010) (monoclinic tungsten trioxide structure)", "metal_structure": "L1₂", "model": "A clean film on a clean face, at 0 K. It is strained to a common cell with at least six of its atoms to a layer, and never to a smaller one or a multiple of that, even where the two lattices match, so it usually meets the face at many different sites. The work of adhesion is the work to part them, or twice the metal's surface energy if that is less. The contact angle follows from it by the Young–Dupré equation.", "method": "r²SCAN+rVV10 with PAW at 450 eV, in the DFT code. The learned potential PET-MAD searched for the face's reconstruction and the film's placing, and DFT relaxed the lowest that it found, with the ceramic's lower half held and the film's outer layers rigid. There is no dipole correction. Each material's crystal and surface energy, and an insulator's band edges, were calculated once beforehand, and aren't among this design's timed runs.", "check_against_measurements": {"summary": "The work of adhesion was compared with published wetting, mostly read at second hand (Harding 1970, Ogino 1973, Li 1992, Gladkikh 2015, and others). Nearly all is of liquid drops, whose works were divided by 0.78, the median ratio of the liquids' measured tensions to the calculated surface energies. On 46 pairs, changes were 0.73 J/m² off, against 0.84 for predicting none, but changes of substrate alone were no better than predicting none, and Fe, Co and Ni on silica came out about 1 J/m² too low. So the least change is supported only for a change of metal. A single contact angle, fitted to all pairs, does better, at 0.60. Pairs that reacted in the laboratory were left out, though some are allowed here, such as Ti on MgO. The angle was not scored, and the height and the barrier are unchecked. Three pairs that were found later, on Y₂O₃ and BaTiO₃, were missed by 0.4 to 0.6 J/m², and leave those figures nearly as they are. Only 16 of the listed crystals were compared, so the rest are unchecked, as are films of Sb, Bi and compounds.", "properties": {"work of adhesion": {"bar": "missed, with an error in a change of 0.73 J/m² where at most 0.45 was allowed, and 73% of signs right where 80% were needed", "least_change_taken_as_resolved": "0.8 J/m²"}}, "failed": {"a work of adhesion's change between two substrates": "an error in a change of 0.68 J/m², against a bar of 0.45 and 0.60 for predicting no change"}}, "warnings": ["A barrier below about 1 eV may be no barrier at all, since r²SCAN's Fermi level stops near its own conduction edge, which lies up to 0.8 eV below HSE06's.", "There is no Hubbard U, and no spin unless the metal is a magnet, so electrons that pass to the oxide's cations are poorly described.", "The film is perfectly ordered, and none of its elements is let gather at a face. Its contact angle is only formal."], "work_of_adhesion_J_per_m2": 0.5, "work_to_part_J_per_m2": 0.5, "work_to_part_before_sides_relax_J_per_m2": 0.74, "work_to_part_by_PET_MAD_J_per_m2": 0.22, "given_back_as_sides_relax_J_per_m2": {"film": 0.09, "ceramic": 0.15}, "contact_angle_degrees": 135, "metal_surface_energy_J_per_m2": 1.71, "ceramic_surface_energy_mean_of_both_faces_J_per_m2": 0.78, "first_layer_above_highest_ceramic_atom_angstrom": 2.09, "first_layer_to_nearest_ceramic_atom": {"Pt–O": {"least_angstrom": 2.08, "mean_angstrom": 3.16, "film_atoms": 12, "film_atoms_near_the_least": 3, "near_means_within_angstrom": 0.35}, "Pt–W": {"least_angstrom": 3.79, "mean_angstrom": 4.44, "film_atoms": 12, "film_atoms_near_the_least": 3, "near_means_within_angstrom": 0.35}, "Sn–O": {"least_angstrom": 2.12, "mean_angstrom": 3.02, "film_atoms": 4, "film_atoms_near_the_least": 1, "near_means_within_angstrom": 0.35}, "Sn–W": {"least_angstrom": 3.83, "mean_angstrom": 4.21, "film_atoms": 4, "film_atoms_near_the_least": 1, "near_means_within_angstrom": 0.35}}, "in_the_top_angstrom_of_a_cell_of_the_bare_face": "2 O", "area_angstrom2": 110.9, "film_principal_strains": [0.0631, -0.0638], "angle_as_laid_between_film_shortest_in_plane_bond_and_face_shortest_repeat_degrees": 19.4, "k_mesh": [3, 3, 1], "electron_barrier_with_HSE06_edges_eV": 0.18, "ceramic_HSE06_gap_on_its_mesh_eV": 3.1, "barrier_range_over_the_middle_atoms_eV": 0.52, "barrier_definition": "The bulk's HSE06 conduction edge, lined up on the electrostatic potential at the slab's middle atoms, less the slab's r²SCAN+rVV10 Fermi level. The range is the span of those atoms' line-ups. That span is between single sites of a thin, relaxed slab, and isn't the mean's error. In 173 test designs the innermost atoms alone moved the mean by at most about 0.25 eV.", "bulk_HSE06_and_r2SCAN_edges_seconds_on_16_CPUs": 1172, "crystals": ["WO₃ is indexed in P21/c, with a = 7.277 Å, b = 7.432 Å, c = 10.402 Å, β = 132.9°, as DFT relaxed it. It started from the Crystallography Open Database's entry 2106382, which PET-MAD relaxed first.", "Pt₃Sn is indexed in Pm-3m, with a = 4.010 Å, as DFT relaxed it. It started from the Crystallography Open Database's entry 1523555, which PET-MAD relaxed first."], "structure_relaxed_by_PET_MAD": {"cell_angstrom": [[-10.402, 0.0, 0.0], [-0.491, -10.657, 0.0], [0.0, 0.0, 36.038]], "elements": ["O", "O", "O", "O", "O", "O", "O", "O", "O", "O", "W", "W", "O", "O", "W", "W", "W", "W", "O", "O", "W", "W", "O", "O", "O", "O", "O", "O", "O", "O", "O", "O", "O", "O", "O", "O", "O", "O", "O", "O", "O", "O", "W", "W", "O", "O", "W", "W", "W", "W", "O", "O", "W", "W", "O", "O", "O", "O", "O", "O", "O", "O", "O", "O", "O", "O", "O", "O", "O", "O", "O", "O", "O", "O", "W", "W", "O", "O", "W", "W", "W", "W", "O", "O", "W", "W", "O", "O", "O", "O", "O", "O", "O", "O", "O", "O", "O", "O", "O", "O", "O", "O", "O", "O", "O", "O", "W", "W", "O", "O", "W", "W", "W", "W", "O", "O", "W", "W", "O", "O", "O", "O", "O", "O", "O", "O", "O", "O", "Pt", "Pt", "Pt", "Pt", "Pt", "Pt", "Pt", "Pt", "Pt", "Pt", "Pt", "Pt", "Sn", "Sn", "Sn", "Sn", "Pt", "Pt", "Pt", "Pt", "Pt", "Pt", "Pt", "Pt", "Pt", "Pt", "Pt", "Pt", "Sn", "Sn", "Sn", "Sn", "Pt", "Pt", "Pt", "Pt", "Pt", "Pt", "Pt", "Pt", "Pt", "Pt", "Pt", "Pt", "Sn", "Sn", "Sn", "Sn", "Pt", "Pt", "Pt", "Pt", "Pt", "Pt", "Pt", "Pt", "Pt", "Pt", "Pt", "Pt", "Sn", "Sn", "Sn", "Sn"], "positions_angstrom": [[-8.377, -10.39, 5.506], [-2.93, -5.062, 5.506], [-5.122, -7.87, 5.5], [-10.078, -2.541, 5.5], [-6.612, -3.973, 7.449], [-1.656, -9.302, 7.449], [-1.372, -1.205, 7.168], [-6.818, -6.534, 7.168], [-6.393, -1.299, 7.172], [-1.437, -6.628, 7.172], [-2.588, -0.074, 7.977], [-8.034, -5.403, 7.977], [-6.759, -9.204, 7.33], [-1.313, -3.875, 7.33], [-5.461, -2.696, 7.947], [-0.505, -8.024, 7.947], [-5.316, -7.783, 7.171], [-10.271, -2.454, 7.171], [-3.939, -1.248, 7.955], [-9.386, -6.576, 7.955], [-8.098, -10.426, 7.167], [-2.652, -5.098, 7.167], [-4.166, -9.262, 7.634], [-9.122, -3.933, 7.634], [-9.434, -9.123, 7.674], [-3.988, -3.794, 7.674], [-4.087, -6.492, 7.599], [-9.043, -1.163, 7.599], [-5.77, -2.612, 9.642], [-0.814, -7.94, 9.642], [-2.152, -0.018, 9.65], [-7.598, -5.347, 9.65], [-7.841, -10.633, 9.49], [-2.395, -5.304, 9.49], [-5.746, -7.77, 9.48], [-0.299, -2.441, 9.48], [-4.104, -1.154, 11.272], [-9.55, -6.483, 11.272], [-4.126, -9.114, 11.218], [-9.081, -3.785, 11.218], [-9.368, -9.124, 11.185], [-3.922, -3.795, 11.185], [-2.76, -0.066, 11.748], [-8.206, -5.394, 11.748], [-9.214, -1.071, 11.279], [-4.259, -6.399, 11.279], [-5.391, -2.744, 11.793], [-0.436, -8.072, 11.793], [-5.416, -7.758, 11.188], [-10.371, -2.43, 11.188], [-1.587, -9.434, 11.836], [-6.543, -4.106, 11.836], [-8.059, -10.465, 11.204], [-2.613, -5.136, 11.204], [-1.448, -1.425, 11.801], [-6.894, -6.754, 11.801], [-6.691, -1.37, 11.801], [-1.736, -6.699, 11.801], [-6.713, -9.351, 11.624], [-1.267, -4.022, 11.624], [-4.888, -2.607, 13.429], [-10.335, -7.936, 13.429], [-3.487, -10.547, 13.436], [-8.442, -5.219, 13.436], [-8.688, -10.547, 13.567], [-3.242, -5.219, 13.567], [-5.134, -7.936, 13.574], [-10.089, -2.607, 13.574], [-6.487, -4.042, 15.417], [-1.536, -9.366, 15.383], [-1.52, -1.379, 15.168], [-6.97, -6.691, 15.167], [-6.66, -1.462, 15.196], [-1.7, -6.792, 15.208], [-2.913, -10.464, 15.682], [-7.86, -5.138, 15.762], [-6.807, -9.436, 15.186], [-1.35, -4.117, 15.178], [-5.16, -2.46, 15.766], [-10.6, -7.781, 15.782], [-5.674, -8.056, 15.192], [-0.215, -2.739, 15.194], [-4.043, -1.085, 15.656], [-9.483, -6.409, 15.67], [-7.954, -0.096, 15.242], [-2.996, -5.422, 15.242], [-4.202, -9.133, 15.814], [-9.147, -3.802, 15.828], [-9.336, -9.136, 15.794], [-3.881, -3.805, 15.793], [-4.353, -6.495, 15.732], [-9.314, -1.166, 15.732], [-5.466, -2.419, 17.511], [-0.483, -7.744, 17.532], [-2.723, -10.708, 17.444], [-7.692, -5.377, 17.506], [-7.329, -0.069, 17.364], [-2.35, -5.385, 17.353], [-6.11, -7.863, 17.342], [-0.62, -2.614, 17.366], [-3.883, -1.183, 19.37], [-9.3, -6.512, 19.514], [-4.242, -9.144, 19.031], [-9.202, -3.83, 19.211], [-9.35, -9.26, 19.284], [-3.906, -3.925, 19.233], [-2.909, -10.443, 19.496], [-7.846, -5.111, 19.671], [-9.153, -1.259, 19.086], [-4.188, -6.579, 19.075], [-5.115, -2.495, 19.653], [-10.558, -7.826, 19.698], [-5.713, -8.015, 19.004], [-0.267, -2.705, 19.044], [-1.572, -9.235, 19.429], [-6.519, -3.9, 19.444], [-7.784, -0.088, 19.024], [-2.822, -5.41, 19.007], [-1.235, -1.293, 19.76], [-6.652, -6.63, 19.83], [-6.592, -1.227, 19.862], [-1.623, -6.558, 19.83], [-6.831, -9.313, 19.551], [-1.409, -3.986, 19.612], [-4.972, -2.748, 21.379], [-10.491, -8.106, 21.421], [-3.261, -10.25, 21.228], [-8.046, -4.882, 21.398], [-15.957, -11.091, 23.68], [-11.359, -19.278, 23.444], [-16.246, -16.288, 23.692], [-10.97, -13.858, 23.595], [-15.396, -13.73, 23.418], [-10.485, -11.241, 23.732], [-16.231, -19.043, 23.695], [-10.848, -16.618, 23.812], [-13.158, -12.17, 23.806], [-8.111, -9.642, 23.678], [-13.75, -17.63, 23.693], [-8.501, -14.952, 23.462], [-7.994, -12.32, 23.344], [-13.369, -9.639, 23.216], [-8.23, -17.686, 23.462], [-13.191, -15.132, 23.17], [-8.998, -10.85, 26.011], [-14.626, -18.98, 25.947], [-9.256, -16.155, 25.989], [-14.414, -13.673, 25.86], [-9.073, -13.509, 25.721], [-14.308, -10.974, 25.977], [-9.553, -18.804, 25.815], [-14.564, -16.294, 25.967], [-6.514, -12.352, 25.936], [-11.634, -9.656, 25.837], [-6.859, -17.654, 25.962], [-11.936, -14.998, 25.932], [-11.635, -12.344, 25.966], [-6.425, -9.652, 25.868], [-12.066, -17.682, 25.901], [-6.673, -14.953, 25.784], [-7.545, -13.58, 28.223], [-12.623, -10.915, 28.223], [-7.79, -18.908, 28.223], [-12.868, -16.244, 28.223], [-7.422, -10.915, 28.223], [-12.991, -18.908, 28.223], [-7.668, -16.244, 28.223], [-12.746, -13.58, 28.223], [-10.084, -12.248, 28.223], [-15.162, -9.583, 28.223], [-10.33, -17.576, 28.223], [-15.408, -14.912, 28.223], [-15.285, -12.247, 28.223], [-9.961, -9.583, 28.223], [-15.53, -17.576, 28.223], [-10.207, -14.912, 28.223], [-16.09, -10.915, 30.538], [-11.258, -18.908, 30.538], [-16.336, -16.244, 30.538], [-11.012, -13.58, 30.538], [-16.213, -13.58, 30.538], [-10.89, -10.915, 30.538], [-16.458, -18.908, 30.538], [-11.135, -16.244, 30.538], [-13.551, -12.248, 30.538], [-8.228, -9.583, 30.538], [-13.797, -17.576, 30.538], [-8.473, -14.912, 30.538], [-8.35, -12.247, 30.538], [-13.429, -9.583, 30.538], [-8.596, -17.576, 30.538], [-13.674, -14.912, 30.538]]}, "structure_relaxed_by_DFT": {"cell_angstrom": [[-10.402, 0.0, 0.0], [-0.491, -10.657, 0.0], [0.0, 0.0, 36.038]], "elements": ["O", "O", "O", "O", "O", "O", "O", "O", "O", "O", "W", "W", "O", "O", "W", "W", "W", "W", "O", "O", "W", "W", "O", "O", "O", "O", "O", "O", "O", "O", "O", "O", "O", "O", "O", "O", "O", "O", "O", "O", "O", "O", "W", "W", "O", "O", "W", "W", "W", "W", "O", "O", "W", "W", "O", "O", "O", "O", "O", "O", "O", "O", "O", "O", "O", "O", "O", "O", "O", "O", "O", "O", "O", "O", "W", "W", "O", "O", "W", "W", "W", "W", "O", "O", "W", "W", "O", "O", "O", "O", "O", "O", "O", "O", "O", "O", "O", "O", "O", "O", "O", "O", "O", "O", "O", "O", "W", "W", "O", "O", "W", "W", "W", "W", "O", "O", "W", "W", "O", "O", "O", "O", "O", "O", "O", "O", "O", "O", "Pt", "Pt", "Pt", "Pt", "Pt", "Pt", "Pt", "Pt", "Pt", "Pt", "Pt", "Pt", "Sn", "Sn", "Sn", "Sn", "Pt", "Pt", "Pt", "Pt", "Pt", "Pt", "Pt", "Pt", "Pt", "Pt", "Pt", "Pt", "Sn", "Sn", "Sn", "Sn", "Pt", "Pt", "Pt", "Pt", "Pt", "Pt", "Pt", "Pt", "Pt", "Pt", "Pt", "Pt", "Sn", "Sn", "Sn", "Sn", "Pt", "Pt", "Pt", "Pt", "Pt", "Pt", "Pt", "Pt", "Pt", "Pt", "Pt", "Pt", "Sn", "Sn", "Sn", "Sn"], "positions_angstrom": [[-8.377, -10.39, 5.506], [-2.93, -5.062, 5.506], [-5.122, -7.87, 5.5], [-10.078, -2.541, 5.5], [-6.612, -3.973, 7.449], [-1.656, -9.302, 7.449], [-1.372, -1.205, 7.168], [-6.818, -6.534, 7.168], [-6.393, -1.299, 7.172], [-1.437, -6.628, 7.172], [-2.588, -0.074, 7.977], [-8.034, -5.403, 7.977], [-6.759, -9.204, 7.33], [-1.313, -3.875, 7.33], [-5.461, -2.696, 7.947], [-0.505, -8.024, 7.947], [-5.316, -7.783, 7.171], [-10.271, -2.454, 7.171], [-3.939, -1.248, 7.955], [-9.386, -6.576, 7.955], [-8.098, -10.426, 7.167], [-2.652, -5.098, 7.167], [-4.166, -9.262, 7.634], [-9.122, -3.933, 7.634], [-9.434, -9.123, 7.674], [-3.988, -3.794, 7.674], [-4.087, -6.492, 7.599], [-9.043, -1.163, 7.599], [-5.77, -2.612, 9.642], [-0.814, -7.94, 9.642], [-2.152, -0.018, 9.65], [-7.598, -5.347, 9.65], [-7.841, -10.633, 9.49], [-2.395, -5.304, 9.49], [-5.746, -7.77, 9.48], [-0.299, -2.441, 9.48], [-4.104, -1.154, 11.272], [-9.55, -6.483, 11.272], [-4.126, -9.114, 11.218], [-9.081, -3.785, 11.218], [-9.368, -9.124, 11.185], [-3.922, -3.795, 11.185], [-2.76, -0.066, 11.748], [-8.206, -5.394, 11.748], [-9.214, -1.071, 11.279], [-4.259, -6.399, 11.279], [-5.391, -2.744, 11.793], [-0.436, -8.072, 11.793], [-5.416, -7.758, 11.188], [-10.371, -2.43, 11.188], [-1.587, -9.434, 11.836], [-6.543, -4.106, 11.836], [-8.059, -10.465, 11.204], [-2.613, -5.136, 11.204], [-1.448, -1.425, 11.801], [-6.894, -6.754, 11.801], [-6.691, -1.37, 11.801], [-1.736, -6.699, 11.801], [-6.713, -9.351, 11.624], [-1.267, -4.022, 11.624], [-4.888, -2.607, 13.429], [-10.335, -7.936, 13.429], [-3.487, -10.547, 13.436], [-8.442, -5.219, 13.436], [-8.688, -10.547, 13.567], [-3.242, -5.219, 13.567], [-5.134, -7.936, 13.574], [-10.089, -2.607, 13.574], [-6.479, -4.032, 15.438], [-1.53, -9.355, 15.401], [-1.503, -1.366, 15.148], [-6.952, -6.684, 15.153], [-6.665, -1.446, 15.191], [-1.706, -6.772, 15.198], [-2.898, -10.478, 15.719], [-7.848, -5.152, 15.775], [-6.803, -9.427, 15.182], [-1.349, -4.103, 15.181], [-5.181, -2.436, 15.795], [-10.623, -7.761, 15.795], [-5.649, -8.054, 15.204], [-0.194, -2.732, 15.206], [-4.038, -1.071, 15.651], [-9.48, -6.399, 15.657], [-7.957, -0.066, 15.252], [-3.002, -5.392, 15.252], [-4.182, -9.124, 15.812], [-9.129, -3.796, 15.813], [-9.346, -9.117, 15.785], [-3.893, -3.784, 15.785], [-4.357, -6.48, 15.717], [-9.315, -1.153, 15.717], [-5.464, -2.384, 17.529], [-0.492, -7.712, 17.533], [-2.71, -10.732, 17.454], [-7.693, -5.391, 17.506], [-7.36, -0.054, 17.344], [-2.4, -5.368, 17.34], [-6.049, -7.834, 17.324], [-0.556, -2.561, 17.349], [-3.89, -1.179, 19.438], [-9.314, -6.494, 19.526], [-4.235, -9.156, 19.026], [-9.193, -3.822, 19.222], [-9.35, -9.232, 19.297], [-3.914, -3.912, 19.302], [-2.932, -10.452, 19.561], [-7.867, -5.12, 19.696], [-9.149, -1.228, 19.104], [-4.184, -6.564, 19.104], [-5.152, -2.509, 19.713], [-10.587, -7.832, 19.719], [-5.666, -7.974, 18.997], [-0.22, -2.649, 19.037], [-1.564, -9.234, 19.418], [-6.521, -3.899, 19.42], [-7.754, -0.036, 19.024], [-2.797, -5.366, 19.021], [-1.253, -1.288, 19.783], [-6.673, -6.627, 19.825], [-6.598, -1.224, 19.862], [-1.624, -6.553, 19.83], [-6.818, -9.302, 19.495], [-1.392, -3.97, 19.533], [-5.058, -2.769, 21.432], [-10.511, -8.082, 21.438], [-3.216, -10.172, 21.263], [-8.009, -4.854, 21.41], [-15.974, -11.012, 23.628], [-11.343, -19.235, 23.428], [-16.29, -16.271, 23.659], [-10.947, -13.791, 23.546], [-15.496, -13.677, 23.463], [-10.538, -11.198, 23.668], [-16.266, -19.007, 23.602], [-10.893, -16.559, 23.719], [-13.183, -12.182, 23.709], [-8.082, -9.596, 23.59], [-13.779, -17.563, 23.599], [-8.514, -14.893, 23.437], [-8.054, -12.263, 23.351], [-13.383, -9.614, 23.294], [-8.318, -17.645, 23.475], [-13.225, -15.025, 23.211], [-8.988, -10.891, 25.926], [-14.63, -18.952, 25.889], [-9.249, -16.216, 25.886], [-14.348, -13.654, 25.836], [-9.088, -13.552, 25.719], [-14.308, -10.949, 25.891], [-9.582, -18.865, 25.797], [-14.572, -16.266, 25.894], [-6.477, -12.429, 25.846], [-11.627, -9.637, 25.785], [-6.829, -17.719, 25.902], [-11.859, -14.993, 25.898], [-11.675, -12.327, 25.905], [-6.444, -9.701, 25.838], [-12.088, -17.656, 25.831], [-6.697, -15.009, 25.801], [-7.533, -13.606, 28.165], [-12.611, -10.942, 28.165], [-7.778, -18.935, 28.165], [-12.856, -16.27, 28.165], [-7.41, -10.942, 28.165], [-12.979, -18.935, 28.165], [-7.656, -16.27, 28.165], [-12.734, -13.606, 28.165], [-10.072, -12.274, 28.165], [-15.15, -9.61, 28.165], [-10.318, -17.602, 28.165], [-15.396, -14.938, 28.165], [-15.273, -12.274, 28.165], [-9.949, -9.61, 28.165], [-15.518, -17.602, 28.165], [-10.195, -14.938, 28.165], [-16.078, -10.942, 30.48], [-11.246, -18.935, 30.48], [-16.324, -16.27, 30.48], [-11.0, -13.606, 30.48], [-16.201, -13.606, 30.48], [-10.878, -10.942, 30.48], [-16.446, -18.935, 30.48], [-11.123, -16.27, 30.48], [-13.539, -12.274, 30.48], [-8.216, -9.61, 30.48], [-13.785, -17.602, 30.48], [-8.461, -14.938, 30.48], [-8.338, -12.274, 30.48], [-13.417, -9.61, 30.48], [-8.584, -17.602, 30.48], [-13.662, -14.938, 30.48]]}, "run_times": ["search of a film's placings with PET-MAD (192 atoms): 251 s on 16 vCPUs (AMD EPYC).", "r²SCAN+rVV10 relaxation of a slab, 5 runs (64 to 192 atoms): 92 to 3,602 s each on 16 vCPUs (AMD EPYC, Intel Xeon).", "r²SCAN+rVV10 levels of a slab (192 atoms): 359 s on 16 vCPUs (AMD EPYC)."]}